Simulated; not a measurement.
{"formula": "LiPdCrO4", "space_group": "Imma", "property": "refractive index and optical absorption", "method": {"name": "r²SCAN+U by independent particles, moved to HSE06's gap, without excitons, local fields, phonons or spin–orbit coupling", "program": "dft", "known_error": "We have no test on magnets, and in our tests on 54 other crystals with direct gaps over 1.2 eV, it missed the refractive index measured below the gap by 3% on average."}, "notes": ["The onsets share the error of HSE06's gap. In our tests on 44 magnetic insulators of 3d metals, HSE06 missed the measured gap, mostly an edge of absorption, by 0.7 eV on average, and was usually too wide.", "The remaining notes are on the crystal's structure and ground state.", "In our tests on oxides, the gap in r²SCAN with a U missed measured ones by 0.5 eV on average, and was about as often too wide as too narrow.", "r²SCAN+U can choose the wrong magnetic order, or give one to a crystal that really has none."], "caution": "Some of these results are doubtful; see the notes after them.", "values": {"refractive_index_at_long_wavelengths": 2.42, "electronic_permittivity": 5.84, "refractive_index_at_589_nm": 2.61, "refractive_index_at_589_nm_by_polarisation": {"along a": 2.49, "along b": 2.68, "along c": 2.67}, "birefringence_at_long_wavelengths": 0.155, "birefringence_at_589_nm": 0.194, "abbe_number": null, "onset_of_direct_absorption_at_1_per_μm_eV": 2.77, "onset_above_band_gap_eV": 0.47, "onset_of_direct_absorption_at_10_per_μm_eV": 2.9, "direct_absorption_at_589_nm_per_μm": 0, "efficiency_of_an_ideal_solar_cell_0.5_μm_thick_by_direct_absorption_percent": 9.1}, "structure": {"cell": {"a": 5.843, "b": 6.01, "c": 8.393}, "sites": [["Li", "4e", 0, 0.25, 0.6373], ["Pd", "4a", 0, 0, 0], ["Cr", "4c", 0.25, 0.25, 0.25], ["O", "8h", 0, 0.0271, 0.2391], ["O", "8i", 0.229, 0.25, 0.0131]], "relaxed_in": "r²SCAN+U (U = 1 eV on Cr)", "starting_structure": "a calculated one from the Alexandria database"}, "ground_state": {"method": "r²SCAN+U", "program": "dft", "energy_above_hull_meV_per_atom": 0, "magnetic_order": "antiferromagnetic"}, "notes_on_the_results": {"notes": ["Every transition is moved up by 1.29 eV, which makes the least direct gap 2.34 eV, as in HSE06. The band gap in HSE06 is 2.31 eV, and without phonons nothing is absorbed between the two.", "The transition across r²SCAN+U's least direct gap is forbidden or nearly so: its Kane energy 2|p|²/m is under 0.01 eV. The first transition at that point whose mean Kane energy is 1 eV or more lies 2.18 eV higher.", "Direct absorption that is under 1 per μm, but can still matter in a thick piece, begins at the least direct gap of 2.34 eV.", "The polarisations' onsets lie close together: their spread, from where one reaches 1 per μm to where all do, is 0.05 eV.", "Up to 9 eV, the mean ε₂, smoothed by 0.1 eV, has peaks of 4.3 at 3.2 eV, 7.9 at 5.6 eV and 7.4 at 6.5 eV.", "The mean index rises by 0.2286 from 656 to 486 nm, for an Abbe number of 7.1, which doesn't count, since the crystal absorbs at or near those wavelengths.", "Sunlight (AM1.5G) offers 8.9 mA/cm² above the band gap of 2.31 eV, of which a film 500 nm thick on a mirror, with no reflection at its front, absorbs 4.9. With only the radiative loss of a perfect absorber with that gap, a film's efficiency would be 9.1%. That is as uncertain as the absorption near the edge.", "The shift exceeds the gap that it corrects, so the strength of the absorption near the edge is uncertain. Where that absorption is strong, the index is uncertain too, even at long wavelengths. In a magnet one shift for all transitions is crude, and those within an ion's own shell, which colour many such crystals, are missing."]}, "run_times": {"this_property": ["HSE06 single point with band energies (28 atoms, 24 k-points, bands at 5 k-points, spin-polarised): 2.0 min on 16 vCPUs (Intel Xeon).", "r²SCAN+U single point with independent-particle optics (28 atoms, 150 k-points, 75-point k-mesh for the optics, 229 bands, k·p interpolation between the k-points, spin-polarised): 2.1 min on 16 vCPUs (Intel Xeon).", "r²SCAN+U single point with independent-particle optics (28 atoms, 150 k-points, 1 k-point for the optics, 75 empty bands, spin-polarised): 72 s on 16 vCPUs (Intel Xeon).", "Together these used 86 vCPU-minutes."]}}